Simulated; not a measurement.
{"material": "ZrCo₂ on ZnO(000-1)", "family": "contacts to zinc oxide and gallium oxide", "design": {"semiconductor": "ZnO", "face": "(000-1)", "contact": "ZrCo2"}, "name": "ZrCo₂ on ZnO(000-1)", "semiconductor": "ZnO", "semiconductor_face": "(000-1)", "contact": "ZrCo2", "contact_structure": "relaxed from COD 1532069", "contact_space_group": "Fd-3m", "spin": "collinear, started from parallel moments", "terminating_element": null, "segregated_element": null, "method": "Periodic cells of alternating semiconductor and contact, each with two interfaces and its own orientation of the contact, which takes the strain. The learned potential PET-MAD chose each cell's endings and arrangement. Our DFT code then relaxed all but the semiconductor's middle in r²SCAN (PAW, 480 eV). A barrier joins r²SCAN's Fermi level to the bulk's HSE06 band edges through the electrostatic potential in that middle, with spin–orbit coupling in the valence edge. It is the named face's, and the interface energy is the mean of that face's and the opposite one's. The interface energy is against the bulk semiconductor and the strained contact, whose strain energy is r²SCAN's, at the chemical potentials given, which are in the middle of any range that is left free, and against the pure element for any added atoms. What any stress in that crystal adds to their difference is taken out. The comparison with measurements doesn't test that strain energy. The interface energy with no reservoir has each cell at the potentials that favour it least, of those that the two crystals allow. A relaxation has settled once its forces are under 0.12 eV/Å and the next step promises under 0.03 eV, or once they are under 0.35 eV/Å and two steps have gained under 0.03 eV.", "check_against_measurements": {"summary": "This method failed its comparison with measurements on such contacts. Against published electron barriers of 28 contacts on ZnO and β-Ga₂O₃, it was 0.57 eV off (root mean square), and 0.28 eV too low on average. The difference between two contacts was 0.75 eV off, which is worse than the 0.25 eV of predicting none, as it makes barriers vary with the metal far more than measured ones do. Compounds and interface energies are unchecked. That comparison came before the search was made to favour stoichiometric faces, and a rerun of most of its cases was still worse than predicting none. The calculated gaps of ZnO and β-Ga₂O₃ are only 2.50 and 4.19 eV, against a measured 3.35 (as quoted in Allen's thesis, University of Canterbury, 2008) and 4.88 (as quoted by Mock et al., Physical Review B 96, 245205, 2017), so hole barriers are probably too low. So these values are this method's, and aren't known to be a real contact's.", "properties": {}}, "notes": ["on this polar face the barrier is rough, as the potential's slope in the semiconductor's middle is followed in a straight line to the face", "every interface is clean and at 0 K; the search lets the outer 3 to 4 Å of each crystal mix, which for a reactive metal can take up most or all of the contact, as that may be only 11 Å thick", "the search is short and can miss the lowest arrangement, and the barriers have no image lowering or band bending", "the k-mesh is shifted to leave out the zone's centre, so states at a band's very edge aren't sampled; a negative barrier means that the Fermi level lies in the band, and its size is rough", "VASP supplied the band edges' small steps from the k-mesh to the true extrema, and the spin–orbit shift", "in choosing the cells, any more or less O than a stoichiometric face has was priced at whichever end of the semiconductor's range of chemical potentials favours it least", "the search could add or remove outer atoms, so the element that meets the contact needn't be the one that usually ends this face"], "caution": "Some of these results are doubtful; see the notes after them.", "electron_barrier_eV": null, "hole_barrier_eV": null, "hse06_band_gap_eV": 2.5, "interface_energy_J_per_m2": -2.96, "interface_energy_with_no_reservoir_J_per_m2": -1.18, "values_are": "means over the cells", "cells_without_a_result": 0, "barrier_standard_error_eV": null, "barrier_standard_error_is": null, "chemical_potentials_against_the_elements_eV": {"Zn": -1.64, "O": -1.64, "Zr": -0.36, "Co": -0.18}, "cells": [{"contact_face": "(111)", "contact_strains_percent": [0.7, 0.7], "area_angstrom2": 63.6, "formula": "Co39O63Zn56Zr27", "electron_barrier_eV": null, "hole_barrier_eV": null, "interface_energy_J_per_m2": -2.96, "rough_electron_barrier_at_the_opposite_face_eV": null, "depth_of_the_deepest_atom_whose_bonding_differs_from_the_bulks_angstrom": 5.5, "k_mesh": [4, 4, 1], "largest_force_eV_per_angstrom": 0.118, "relaxation_settled": true, "thickest_mixed_layer_angstrom": 2.3, "contact_atoms": 66, "contact_atoms_over_3.6_angstrom_from_the_semiconductors": 38, "structure_from_the_learned_potential": {"lattice_angstrom": [[6.478, 5.61, 0.0], [-8.097, 2.805, 0.0], [5.451, 0.634, 38.094]], "species": ["Co", "Co", "Co", "Co", "Co", "Co", "Co", "Co", "Co", "Zr", "Zr", "Co", "Co", "Co", "Zr", "Zr", "O", "Zr", "O", "O", "O", "O", "O", "O", "Zr", "Zr", "Zr", "O", "O", "Zn", "O", "O", "O", "Zn", "O", "Zn", "O", "Zn", "Zn", "Zn", "Zn", "Zn", "Zn", "Zn", "Zn", "Zn", "Zn", "Zn", "O", "O", "O", "O", "O", "O", "O", "Zn", "Zn", "Zn", "Zn", "Zn", "Zn", "Zn", "O", "O", "O", "O", "O", "O", "O", "Zn", "Zn", "Zn", "Zn", "Zn", "Zn", "Zn", "O", "O", "O", "O", "O", "O", "O", "Zn", "Zn", "Zn", "Zn", "Zn", "Zn", "Zn", "O", "O", "O", "O", "O", "O", "O", "Zn", "Zn", "Zn", "Zn", "Zn", "Zn", "Zn", "O", "O", "O", "O", "O", "O", "O", "Zn", "Zn", "Zn", "Zn", "Zn", "Zn", "Zn", "O", "O", "O", "O", "O", "O", "O", "Zn", "Zn", "Zn", "Zn", "O", "Zr", "Zr", "O", "O", "O", "Zn", "Zn", "Zn", "O", "O", "O", "Zr", "Zr", "Zr", "Co", "Co", "Co", "Zr", "Zr", "Co", "Co", "Co", "Co", "Co", "Co", "Co", "Co", "Co", "Zr", "Zr", "Zr", "Co", "Co", "Co", "Zr", "Zr", "Zr", "Co", "Co", "Co", "Co", "Co", "Co", "Co", "Co", "Co", "Zr", "Zr", "Zr", "Co", "Co", "Co", "Zr", "Zr", "Zr"], "cartesian_positions_angstrom": [[2.646, 3.201, -14.805], [0.927, 5.077, -14.799], [-4.69, 1.888, -14.982], [-2.975, 6.507, -14.756], [-0.528, 0.451, -14.819], [0.27, 2.766, -14.843], [-3.831, 4.11, -14.759], [-0.581, 7.015, -14.75], [-2.148, 2.308, -14.74], [-6.253, 3.764, -13.31], [-1.378, 5.453, -12.573], [-4.113, 5.495, -13.0], [1.006, 6.563, -13.096], [-0.62, 1.931, -12.941], [4.74, 5.249, -12.55], [-3.342, 2.485, -12.418], [2.718, 5.948, -12.424], [1.762, 4.034, -12.283], [0.901, 2.011, -11.655], [-5.425, 2.484, -11.806], [0.006, 4.531, -11.191], [-2.528, 3.936, -11.033], [-1.847, 7.136, -11.313], [-1.753, 1.475, -11.353], [-3.99, 5.353, -10.304], [-0.78, 2.885, -10.237], [-0.362, 8.329, -10.286], [2.887, 4.152, -10.402], [-5.358, 4.121, -9.54], [-1.294, 0.261, -7.855], [-1.616, 9.563, -9.218], [0.228, 7.069, -8.94], [-1.532, 3.142, -8.327], [1.557, 2.029, -8.041], [-3.031, 5.633, -8.501], [2.064, 4.577, -8.693], [3.192, 5.87, -7.702], [-3.287, 3.81, -7.751], [1.862, 7.389, -7.892], [-0.087, 4.303, -7.651], [-1.39, 6.551, -7.688], [-4.867, 2.857, -5.67], [-3.253, 5.695, -5.258], [-1.562, 2.776, -5.253], [-0.021, 5.668, -5.653], [0.014, -0.027, -5.738], [1.626, 2.711, -5.71], [3.173, 5.626, -5.661], [-6.488, 3.679, -4.916], [3.179, 3.759, -4.987], [-3.198, 3.78, -4.964], [-1.618, 6.574, -4.859], [-1.649, 0.899, -4.959], [0.068, 3.727, -4.937], [1.597, 6.586, -4.955], [-6.478, 3.74, -2.929], [3.239, 3.74, -2.929], [-3.239, 3.74, -2.929], [-1.619, 6.545, -2.929], [-1.619, 0.935, -2.929], [0.0, 3.74, -2.929], [1.619, 6.545, -2.929], [-4.858, 2.805, -2.296], [-3.239, 5.61, -2.296], [-1.619, 2.805, -2.296], [0.0, 5.61, -2.296], [0.0, 0.0, -2.296], [1.619, 2.805, -2.296], [3.239, 5.61, -2.296], [-4.858, 2.805, -0.316], [-3.239, 5.61, -0.316], [-1.619, 2.805, -0.316], [0.0, 5.61, -0.316], [0.0, 0.0, -0.316], [1.619, 2.805, -0.316], [3.239, 5.61, -0.316], [-6.478, 3.74, 0.316], [3.239, 3.74, 0.316], [-3.239, 3.74, 0.316], [-1.619, 6.545, 0.316], [-1.619, 0.935, 0.316], [0.0, 3.74, 0.316], [1.619, 6.545, 0.316], [-6.478, 3.74, 2.296], [3.239, 3.74, 2.296], [-3.239, 3.74, 2.296], [-1.619, 6.545, 2.296], [-1.619, 0.935, 2.296], [0.0, 3.74, 2.296], [1.619, 6.545, 2.296], [-4.858, 2.805, 2.929], [-3.239, 5.61, 2.929], [-1.619, 2.805, 2.929], [0.0, 5.61, 2.929], [0.0, 0.0, 2.929], [1.619, 2.805, 2.929], [3.239, 5.61, 2.929], [-4.9, 2.783, 4.895], [-3.263, 5.617, 4.896], [-1.576, 2.778, 4.889], [0.016, 5.595, 4.888], [0.012, 0.017, 4.89], [1.613, 2.801, 4.89], [3.235, 5.627, 4.905], [-6.48, 3.764, 5.594], [3.206, 3.751, 5.555], [-3.233, 3.708, 5.407], [-1.608, 6.541, 5.478], [-1.612, 0.922, 5.565], [0.018, 3.746, 5.614], [1.606, 6.534, 5.602], [-3.203, 3.617, 7.324], [-1.633, 6.628, 7.407], [3.183, 3.761, 7.508], [-1.522, 0.846, 7.541], [-0.015, 3.783, 7.561], [-6.514, 3.714, 7.568], [1.638, 6.54, 7.573], [-3.266, 5.546, 7.824], [-4.836, 2.842, 8.088], [-1.59, 2.782, 8.108], [-1.559, 8.358, 8.224], [3.262, 5.59, 8.193], [-0.081, 5.648, 8.308], [1.592, 2.84, 8.443], [-2.966, 5.262, 9.642], [-4.407, 2.951, 10.002], [-1.756, 2.409, 10.057], [3.454, 5.831, 10.16], [1.624, 6.688, 10.351], [-0.197, 6.124, 10.369], [1.473, 2.837, 10.514], [-5.97, 3.83, 11.042], [-0.082, 4.198, 10.879], [2.92, 4.112, 11.048], [-0.884, 0.551, 11.585], [-2.938, 6.508, 11.64], [-3.134, 3.975, 11.732], [-0.198, 6.374, 12.54], [-1.482, 2.54, 12.686], [1.319, 2.941, 12.863], [-5.71, 3.863, 13.214], [-0.482, 4.308, 13.204], [2.906, 4.335, 13.292], [-0.126, 1.56, 13.72], [-3.459, 5.216, 13.684], [1.326, 6.421, 13.692], [-1.611, 7.302, 13.95], [-2.931, 2.282, 14.104], [-4.486, 4.304, 15.589], [-2.07, 4.807, 15.509], [-1.334, 0.621, 15.574], [0.329, 5.319, 15.544], [-7.0, 3.786, 15.62], [2.741, 5.761, 15.566], [-3.702, 6.688, 15.566], [-5.35, 2.022, 15.612], [-0.558, 2.916, 15.65], [-2.915, 2.5, 17.09], [-1.27, 7.132, 16.997], [1.926, 3.384, 16.574], [4.108, 5.299, 17.493], [-0.753, 4.377, 17.496], [-5.604, 3.417, 17.534], [-3.543, 5.336, 17.944], [-0.155, 1.571, 17.961], [1.428, 6.119, 17.96], [-2.65, 1.052, 19.467], [-1.053, 5.758, 19.421], [-5.901, 4.815, 19.448], [-2.669, 7.617, 19.443], [0.605, 3.872, 19.406], [-4.3, 2.95, 19.484], [3.004, 4.353, 19.419], [-1.858, 3.416, 19.435], [-6.68, 2.477, 19.45], [-3.544, 5.288, 20.93], [-0.249, 1.463, 20.913], [1.433, 6.284, 20.946], [-2.941, 2.487, 21.386], [-1.276, 7.164, 21.345], [1.963, 3.432, 21.343], [4.06, 5.26, 22.173], [-0.769, 4.351, 21.764], [-5.658, 3.42, 22.241]]}, "structure_relaxed_in_r2scan": {"lattice_angstrom": [[6.478, 5.61, 0.0], [-8.097, 2.805, 0.0], [5.294, 0.471, 38.504]], "species": ["Co", "Co", "Co", "Co", "Co", "Co", "Co", "Co", "Co", "Zr", "Zr", "Co", "Co", "Co", "Zr", "Zr", "O", "Zr", "O", "O", "O", "O", "O", "O", "Zr", "Zr", "Zr", "O", "O", "Zn", "O", "O", "O", "Zn", "O", "Zn", "O", "Zn", "Zn", "Zn", "Zn", "Zn", "Zn", "Zn", "Zn", "Zn", "Zn", "Zn", "O", "O", "O", "O", "O", "O", "O", "Zn", "Zn", "Zn", "Zn", "Zn", "Zn", "Zn", "O", "O", "O", "O", "O", "O", "O", "Zn", "Zn", "Zn", "Zn", "Zn", "Zn", "Zn", "O", "O", "O", "O", "O", "O", "O", "Zn", "Zn", "Zn", "Zn", "Zn", "Zn", "Zn", "O", "O", "O", "O", "O", "O", "O", "Zn", "Zn", "Zn", "Zn", "Zn", "Zn", "Zn", "O", "O", "O", "O", "O", "O", "O", "Zn", "Zn", "Zn", "Zn", "Zn", "Zn", "Zn", "O", "O", "O", "O", "O", "O", "O", "Zn", "Zn", "Zn", "Zn", "O", "Zr", "Zr", "O", "O", "O", "Zn", "Zn", "Zn", "O", "O", "O", "Zr", "Zr", "Zr", "Co", "Co", "Co", "Zr", "Zr", "Co", "Co", "Co", "Co", "Co", "Co", "Co", "Co", "Co", "Zr", "Zr", "Zr", "Co", "Co", "Co", "Zr", "Zr", "Zr", "Co", "Co", "Co", "Co", "Co", "Co", "Co", "Co", "Co", "Zr", "Zr", "Zr", "Co", "Co", "Co", "Zr", "Zr", "Zr"], "cartesian_positions_angstrom": [[2.659, 3.316, -14.93], [1.022, 5.166, -14.937], [-4.608, 2.04, -15.048], [-2.914, 6.631, -14.836], [-0.469, 0.536, -14.828], [0.306, 2.891, -14.899], [-3.746, 4.227, -14.891], [-0.517, 7.115, -14.813], [-2.139, 2.428, -14.834], [-6.191, 3.887, -13.293], [-1.491, 5.369, -12.559], [-4.113, 5.552, -13.1], [0.872, 6.67, -13.108], [-0.645, 1.94, -12.977], [4.672, 5.155, -12.421], [-3.322, 2.453, -12.424], [2.636, 5.976, -12.432], [1.703, 4.085, -12.318], [0.882, 2.032, -11.628], [-5.398, 2.563, -11.783], [-0.013, 4.577, -11.177], [-2.55, 3.923, -11.012], [-1.861, 7.12, -11.243], [-1.779, 1.456, -11.341], [-3.956, 5.359, -10.304], [-0.777, 2.886, -10.255], [-0.358, 8.372, -10.286], [3.061, 4.258, -10.51], [-5.389, 4.202, -9.523], [-1.253, 0.215, -7.864], [-1.642, 9.555, -9.196], [0.223, 7.146, -8.897], [-1.509, 3.22, -8.37], [1.507, 2.137, -8.073], [-3.008, 5.618, -8.495], [2.116, 4.599, -8.842], [3.232, 5.836, -7.73], [-3.291, 3.788, -7.771], [1.892, 7.322, -7.886], [0.022, 4.261, -7.704], [-1.356, 6.48, -7.712], [-4.846, 2.858, -5.653], [-3.267, 5.694, -5.269], [-1.553, 2.775, -5.273], [-0.027, 5.609, -5.652], [0.013, -0.049, -5.726], [1.592, 2.679, -5.727], [3.178, 5.603, -5.673], [-6.484, 3.632, -4.906], [3.168, 3.747, -4.973], [-3.188, 3.78, -4.954], [-1.618, 6.546, -4.859], [-1.655, 0.899, -4.956], [0.056, 3.72, -4.892], [1.597, 6.57, -4.976], [-6.478, 3.74, -2.929], [3.239, 3.74, -2.929], [-3.239, 3.74, -2.929], [-1.619, 6.545, -2.929], [-1.619, 0.935, -2.929], [0.0, 3.74, -2.929], [1.619, 6.545, -2.929], [-4.858, 2.805, -2.296], [-3.239, 5.61, -2.296], [-1.619, 2.805, -2.296], [0.0, 5.61, -2.296], [0.0, 0.0, -2.296], [1.619, 2.805, -2.296], [3.239, 5.61, -2.296], [-4.858, 2.805, -0.316], [-3.239, 5.61, -0.316], [-1.619, 2.805, -0.316], [0.0, 5.61, -0.316], [0.0, 0.0, -0.316], [1.619, 2.805, -0.316], [3.239, 5.61, -0.316], [-6.478, 3.74, 0.316], [3.239, 3.74, 0.316], [-3.239, 3.74, 0.316], [-1.619, 6.545, 0.316], [-1.619, 0.935, 0.316], [0.0, 3.74, 0.316], [1.619, 6.545, 0.316], [-6.478, 3.74, 2.296], [3.239, 3.74, 2.296], [-3.239, 3.74, 2.296], [-1.619, 6.545, 2.296], [-1.619, 0.935, 2.296], [0.0, 3.74, 2.296], [1.619, 6.545, 2.296], [-4.858, 2.805, 2.929], [-3.239, 5.61, 2.929], [-1.619, 2.805, 2.929], [0.0, 5.61, 2.929], [0.0, 0.0, 2.929], [1.619, 2.805, 2.929], [3.239, 5.61, 2.929], [-4.884, 2.791, 4.894], [-3.233, 5.623, 4.901], [-1.555, 2.799, 4.888], [0.021, 5.609, 4.899], [0.028, 0.021, 4.91], [1.636, 2.818, 4.896], [3.249, 5.643, 4.91], [-6.455, 3.778, 5.581], [3.239, 3.762, 5.544], [-3.218, 3.713, 5.415], [-1.596, 6.548, 5.509], [-1.6, 0.946, 5.548], [0.037, 3.755, 5.615], [1.616, 6.545, 5.597], [-3.202, 3.601, 7.329], [-1.631, 6.64, 7.468], [3.27, 3.799, 7.496], [-1.517, 0.928, 7.535], [0.015, 3.786, 7.572], [-6.473, 3.748, 7.568], [1.633, 6.551, 7.577], [-3.236, 5.528, 7.892], [-4.825, 2.84, 8.132], [-1.578, 2.838, 8.165], [-1.558, 8.424, 8.134], [3.282, 5.634, 8.156], [-0.054, 5.654, 8.311], [1.678, 2.876, 8.4], [-2.881, 4.998, 9.665], [-4.434, 2.892, 10.08], [-1.609, 2.443, 10.19], [3.599, 5.967, 10.108], [1.634, 6.62, 10.414], [-0.16, 5.955, 10.409], [1.748, 2.984, 10.466], [-5.962, 3.954, 11.062], [-0.075, 3.924, 10.655], [3.243, 4.218, 10.969], [-0.617, 0.383, 11.567], [-2.826, 6.407, 11.577], [-3.222, 3.959, 11.864], [-0.17, 5.94, 12.539], [-1.652, 2.678, 12.682], [1.586, 3.257, 12.701], [-5.907, 4.066, 13.283], [-0.259, 3.999, 13.344], [3.232, 4.47, 13.297], [-0.58, 1.228, 13.817], [-3.542, 5.262, 13.783], [1.247, 6.491, 13.801], [-1.487, 7.058, 13.916], [-3.048, 2.422, 14.207], [-4.628, 4.28, 15.712], [-2.218, 4.764, 15.699], [-1.535, 0.476, 15.737], [0.141, 5.278, 15.7], [-7.183, 3.777, 15.686], [2.57, 5.761, 15.66], [-3.812, 6.624, 15.727], [-5.524, 2.064, 15.699], [-0.691, 2.844, 15.725], [-3.035, 2.433, 17.273], [-1.414, 7.082, 17.117], [1.793, 3.354, 16.61], [3.956, 5.252, 17.707], [-0.917, 4.287, 17.669], [-5.728, 3.338, 17.704], [-3.708, 5.29, 18.172], [-0.228, 1.544, 18.156], [1.292, 6.034, 18.15], [-2.741, 1.03, 19.717], [-1.17, 5.687, 19.631], [-6.009, 4.748, 19.665], [-2.768, 7.557, 19.661], [0.459, 3.824, 19.612], [-4.383, 2.9, 19.729], [2.901, 4.322, 19.654], [-1.964, 3.371, 19.672], [-6.801, 2.392, 19.668], [-3.638, 5.238, 21.188], [-0.304, 1.381, 21.126], [1.31, 6.261, 21.144], [-3.009, 2.446, 21.665], [-1.432, 7.072, 21.594], [1.841, 3.384, 21.574], [3.948, 5.25, 22.461], [-0.856, 4.282, 22.096], [-5.726, 3.361, 22.559]]}}], "notes_on_the_results": {"why_null": "Values of electron_barrier_eV, hole_barrier_eV, barrier_standard_error_eV, barrier_standard_error_is and rough_electron_barrier_at_the_opposite_face_eV that aren't known to be sound are left out.", "notes": ["in cell 1 one or more of the contact's atoms have at least four O neighbours, as in their oxide, which the mixed layer's thickness can miss; the barrier is that of this reacted interface", "in cell 1 the two interfaces together hold much more O than the semiconductor's formula gives, as the search could add and remove atoms; a real contact with less O to draw on could have another barrier", "in its cell the two crystals have mixed, so the interface isn't abrupt: the barrier there is that of the mixed layer found, and not of the contact's own crystal and face, and the interface energy includes the heat of that reaction, as far as this thin cell and short search let it go", "the search could add or remove atoms at the chemical potentials given, as if from a reservoir, and the interface energy includes what that gained; had the two crystals been their only source, with pure elements left over, the same cells would give −1.18 J/m², or less if those elements reacted in turn", "the learned potential has no spin; in r²SCAN the moments were started parallel, and some may have turned over; no other start was tried, though another order may lie lower, and the real crystal may be antiferromagnetic or nonmagnetic"]}, "run_times": ["structure search with the learned potential PET-MAD (185 atoms): 1,158 s on 16 vCPUs (AMD EPYC).", "r²SCAN relaxation in our DFT code (185 atoms): 2,143 s on 16 vCPUs (Intel Xeon).", "r²SCAN single point in our DFT code (185 atoms): 3,852 s on 60 vCPUs (Intel Xeon).", "r²SCAN relaxation of the bulk contact, strained and unstrained, in our DFT code (6 atoms): 177 s on 4 vCPUs (Intel Xeon)."]}